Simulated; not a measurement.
{"material": "amorphous BLaO₃ on 4H-SiC", "family": "amorphous insulators on GaN and silicon carbide", "design": {"channel": "4H-SiC", "host": "La", "guest": "B", "share": 0.5, "nitrogen": 0}, "what": "one periodic stack of amorphous BLaO₃ and 4H-SiC(0001), with two interfaces", "formula": "La20B20C120H24O72Si120", "method": "Quenched from the melt with the learned potential PET-MAD, and partly relaxed in r²SCAN with the channel's inner planes held. The barriers use this stack's line-up, HSE06 edges for the channel, and dielectric-dependent PBE0 edges for the vibrating glass. The channel is two mirrored halves, whose backs are capped with hydrogen and face each other across a gap.", "check_against_measurements": {"summary": "Barriers for holes were compared with 18 photoemission values from three groups, mostly of simple oxides on GaN. A change of insulator within one group's values was 0.63 eV off, against 1.03 eV for predicting no change, but among the metal oxides alone it was hardly better than predicting no change. Barriers for electrons failed the same check (1.6 eV off, no better than no change), and oxynitrides, the interface's own dipole and the other properties are unchecked.", "properties": {"barrier for holes": {"bar": "missed, with an error in a change of 0.63 eV, where 0.5 was allowed and predicting no change gives 1.03", "least_change_taken_as_resolved": "0.65 eV"}}, "failed": {"barrier for electrons": "an error in a change of 1.63 eV, against a bar of 0.50 and 1.60 for predicting no change"}}, "known_limit": "Against 12 measured cases on GaN and SiC, ten of this method's conduction edges were within about 0.8 eV, as often high as low. MgO's was about 3 eV too low, and that of an oxide of Al and Ti 1.5 eV too high. So a change in the barrier for electrons between insulators was no better than predicting none.", "caveats": ["By our own rule, a cell is partly crystallised if its cations' strongest Bragg peak is over half a perfect crystal's. Glassy ones have 0.15 to 0.4 of it, and some lie between.", "The hybrid's gaps of these glasses can miss those of real films by about 2 eV either way. Silica's is 9.9 eV against a measured 8.9 (Afanas'ev and Stesmans, 2000), and MgO's barriers on GaN are 2.3 eV for holes and 0.1 for electrons, against a measured 1.2 and 2.8 (Supardan and colleagues, 2019)."], "quench_ps": 14.1, "partly_crystallised": false, "strongest_bragg_peak_of_the_cations": 0.25, "barriers_ev": {"electrons": 0.793, "holes": 2.842}, "r2scan_gap_at_one_k_point_ev": 2.75, "largest_force_left_ev_angstrom": 0.216, "structure_from_learned_potential": {"lattice_angstrom": [[9.228, 5.328, 0.0], [-9.228, 5.328, 0.0], [0.0, 0.0, 44.868]], "sites_fractional": [["Si", 0.9967, 0.5063, 0.6117], ["Si", 0.1718, 0.8384, 0.6084], ["Si", 0.9975, 0.0017, 0.6122], ["Si", 0.1695, 0.3361, 0.6117], ["Si", 0.3312, 0.6737, 0.6111], ["Si", 0.3315, 0.1678, 0.6113], ["Si", 0.503, 0.5076, 0.6095], ["Si", 0.6638, 0.8311, 0.6084], ["Si", 0.4955, 0.9988, 0.6096], ["Si", 0.663, 0.3343, 0.6125], ["Si", 0.8383, 0.6683, 0.6098], ["Si", 0.8256, 0.1615, 0.6128], ["C", 0.1637, 0.6668, 0.5961], ["C", 0.3341, 0.0049, 0.5951], ["C", 0.1643, 0.1679, 0.5973], ["C", 0.3337, 0.5058, 0.5977], ["C", 0.499, 0.8338, 0.5956], ["C", 0.4984, 0.337, 0.5977], ["C", 0.6711, 0.6684, 0.5958], ["C", 0.8313, 0.9999, 0.5972], ["C", 0.6637, 0.168, 0.5978], ["C", 0.8301, 0.4986, 0.5966], ["C", 0.0023, 0.8373, 0.597], ["C", 0.9976, 0.3349, 0.6001], ["Si", 0.1659, 0.6661, 0.5543], ["Si", 0.3335, 0.0012, 0.554], ["Si", 0.1661, 0.1666, 0.5551], ["Si", 0.3331, 0.5011, 0.5549], ["Si", 0.4996, 0.8333, 0.5541], ["Si", 0.4998, 0.3337, 0.555], ["Si", 0.6677, 0.6667, 0.554], ["Si", 0.8332, 0.0004, 0.5549], ["Si", 0.6662, 0.167, 0.5552], ["Si", 0.8326, 0.4993, 0.5546], ["Si", 0.0005, 0.8344, 0.5547], ["Si", 0.9994, 0.3336, 0.5559], ["C", 0.1667, 0.5, 0.5407], ["C", 0.3333, 0.8333, 0.5407], ["C", 0.1667, 1.0, 0.5407], ["C", 0.3333, 0.3333, 0.5407], ["C", 0.5, 0.6667, 0.5407], ["C", 0.5, 0.1667, 0.5407], ["C", 0.6667, 0.5, 0.5407], ["C", 0.8333, 0.8333, 0.5407], ["C", 0.6667, 1.0, 0.5407], ["C", 0.8333, 0.3333, 0.5407], ["C", 0.0, 0.6667, 0.5407], ["C", 0.0, 0.1667, 0.5407], ["Si", 0.1667, 0.5, 0.4985], ["Si", 0.3333, 0.8333, 0.4985], ["Si", 0.1667, 1.0, 0.4985], ["Si", 0.3333, 0.3333, 0.4985], ["Si", 0.5, 0.6667, 0.4985], ["Si", 0.5, 0.1667, 0.4985], ["Si", 0.6667, 0.5, 0.4985], ["Si", 0.8333, 0.8333, 0.4985], ["Si", 0.6667, 1.0, 0.4985], ["Si", 0.8333, 0.3333, 0.4985], ["Si", 0.0, 0.6667, 0.4985], ["Si", 0.0, 0.1667, 0.4985], ["C", 0.1667, 0.6667, 0.4845], ["C", 0.3333, 0.0, 0.4845], ["C", 0.1667, 0.1667, 0.4845], ["C", 0.3333, 0.5, 0.4845], ["C", 0.5, 0.8333, 0.4845], ["C", 0.5, 0.3333, 0.4845], ["C", 0.6667, 0.6667, 0.4845], ["C", 0.8333, 0.0, 0.4845], ["C", 0.6667, 0.1667, 0.4845], ["C", 0.8333, 0.5, 0.4845], ["C", 0.0, 0.8333, 0.4845], ["C", 0.0, 0.3333, 0.4845], ["Si", 0.1667, 0.6667, 0.4424], ["Si", 0.3333, 0.0, 0.4424], ["Si", 0.1667, 0.1667, 0.4424], ["Si", 0.3333, 0.5, 0.4424], ["Si", 0.5, 0.8333, 0.4424], ["Si", 0.5, 0.3333, 0.4424], ["Si", 0.6667, 0.6667, 0.4424], ["Si", 0.8333, 0.0, 0.4424], ["Si", 0.6667, 0.1667, 0.4424], ["Si", 0.8333, 0.5, 0.4424], ["Si", 0.0, 0.8333, 0.4424], ["Si", 0.0, 0.3333, 0.4424], ["C", 1.0, 0.5, 0.4285], ["C", 0.1667, 0.8333, 0.4285], ["C", 0.0, 0.0, 0.4285], ["C", 0.1667, 0.3333, 0.4285], ["C", 0.3333, 0.6667, 0.4285], ["C", 0.3333, 0.1667, 0.4285], ["C", 0.5, 0.5, 0.4285], ["C", 0.6667, 0.8333, 0.4285], ["C", 0.5, 1.0, 0.4285], ["C", 0.6667, 0.3333, 0.4285], ["C", 0.8333, 0.6667, 0.4285], ["C", 0.8333, 0.1667, 0.4285], ["Si", 1.0, 0.5, 0.3863], ["Si", 0.1667, 0.8333, 0.3863], ["Si", 0.0, 0.0, 0.3863], ["Si", 0.1667, 0.3333, 0.3863], ["Si", 0.3333, 0.6667, 0.3863], ["Si", 0.3333, 0.1667, 0.3863], ["Si", 0.5, 0.5, 0.3863], ["Si", 0.6667, 0.8333, 0.3863], ["Si", 0.5, 1.0, 0.3863], ["Si", 0.6667, 0.3333, 0.3863], ["Si", 0.8333, 0.6667, 0.3863], ["Si", 0.8333, 0.1667, 0.3863], ["C", 0.1667, 0.6667, 0.3722], ["C", 0.3333, 0.0, 0.3722], ["C", 0.1667, 0.1667, 0.3722], ["C", 0.3333, 0.5, 0.3722], ["C", 0.5, 0.8333, 0.3722], ["C", 0.5, 0.3333, 0.3722], ["C", 0.6667, 0.6667, 0.3722], ["C", 0.8333, 0.0, 0.3722], ["C", 0.6667, 0.1667, 0.3722], ["C", 0.8333, 0.5, 0.3722], ["C", 0.0, 0.8333, 0.3722], ["C", 0.0, 0.3333, 0.3722], ["H", 0.1667, 0.6667, 0.3484], ["H", 0.3333, 0.0, 0.3484], ["H", 0.1667, 0.1667, 0.3484], ["H", 0.3333, 0.5, 0.3484], ["H", 0.5, 0.8333, 0.3484], ["H", 0.5, 0.3333, 0.3484], ["H", 0.6667, 0.6667, 0.3484], ["H", 0.8333, 0.0, 0.3484], ["H", 0.6667, 0.1667, 0.3484], ["H", 0.8333, 0.5, 0.3484], ["H", 0.0, 0.8333, 0.3484], ["H", 0.0, 0.3333, 0.3484], ["Si", 0.0027, 0.4981, 0.9985], ["Si", 0.1628, 0.8289, 0.9996], ["Si", 0.0037, 0.9992, 0.9984], ["Si", 0.1692, 0.3359, 0.9987], ["Si", 0.3362, 0.6716, 0.0002], ["Si", 0.3381, 0.1709, 0.0021], ["Si", 0.5032, 0.5078, 0.001], ["Si", 0.6682, 0.8303, 0.0018], ["Si", 0.4975, 0.0002, 0.9984], ["Si", 0.6667, 0.3356, 0.0017], ["Si", 0.8336, 0.6668, 0.9996], ["Si", 0.8301, 0.1613, 0.9974], ["C", 0.1669, 0.6655, 0.0139], ["C", 0.3319, 0.9993, 0.0136], ["C", 0.1689, 0.1684, 0.0132], ["C", 0.3341, 0.5022, 0.0138], ["C", 0.5033, 0.8374, 0.0139], ["C", 0.502, 0.339, 0.0149], ["C", 0.669, 0.6669, 0.0154], ["C", 0.8354, 0.9991, 0.013], ["C", 0.6659, 0.1663, 0.0128], ["C", 0.8356, 0.5001, 0.0134], ["C", 0.9995, 0.8329, 0.0138], ["C", 0.9986, 0.3292, 0.0125], ["Si", 0.1664, 0.6662, 0.0559], ["Si", 0.3329, 0.9993, 0.0559], ["Si", 0.1666, 0.1669, 0.0558], ["Si", 0.333, 0.5002, 0.056], ["Si", 0.5005, 0.8344, 0.0561], ["Si", 0.5004, 0.3348, 0.0568], ["Si", 0.6672, 0.6667, 0.0568], ["Si", 0.8341, 0.0002, 0.0556], ["Si", 0.6668, 0.1662, 0.0556], ["Si", 0.8342, 0.5002, 0.0558], ["Si", 0.9998, 0.8334, 0.0558], ["Si", 0.9995, 0.3324, 0.0552], ["C", 0.1667, 0.5, 0.07], ["C", 0.3333, 0.8333, 0.07], ["C", 0.1667, 1.0, 0.07], ["C", 0.3333, 0.3333, 0.07], ["C", 0.5, 0.6667, 0.07], ["C", 0.5, 0.1667, 0.07], ["C", 0.6667, 0.5, 0.07], ["C", 0.8333, 0.8333, 0.07], ["C", 0.6667, 1.0, 0.07], ["C", 0.8333, 0.3333, 0.07], ["C", 0.0, 0.6667, 0.07], ["C", 0.0, 0.1667, 0.07], ["Si", 0.1667, 0.5, 0.1122], ["Si", 0.3333, 0.8333, 0.1122], ["Si", 0.1667, 1.0, 0.1122], ["Si", 0.3333, 0.3333, 0.1122], ["Si", 0.5, 0.6667, 0.1122], ["Si", 0.5, 0.1667, 0.1122], ["Si", 0.6667, 0.5, 0.1122], ["Si", 0.8333, 0.8333, 0.1122], ["Si", 0.6667, 1.0, 0.1122], ["Si", 0.8333, 0.3333, 0.1122], ["Si", 0.0, 0.6667, 0.1122], ["Si", 0.0, 0.1667, 0.1122], ["C", 0.1667, 0.6667, 0.1263], ["C", 0.3333, 0.0, 0.1263], ["C", 0.1667, 0.1667, 0.1263], ["C", 0.3333, 0.5, 0.1263], ["C", 0.5, 0.8333, 0.1263], ["C", 0.5, 0.3333, 0.1263], ["C", 0.6667, 0.6667, 0.1263], ["C", 0.8333, 0.0, 0.1263], ["C", 0.6667, 0.1667, 0.1263], ["C", 0.8333, 0.5, 0.1263], ["C", 0.0, 0.8333, 0.1263], ["C", 0.0, 0.3333, 0.1263], ["Si", 0.1667, 0.6667, 0.1684], ["Si", 0.3333, 0.0, 0.1684], ["Si", 0.1667, 0.1667, 0.1684], ["Si", 0.3333, 0.5, 0.1684], ["Si", 0.5, 0.8333, 0.1684], ["Si", 0.5, 0.3333, 0.1684], ["Si", 0.6667, 0.6667, 0.1684], ["Si", 0.8333, 0.0, 0.1684], ["Si", 0.6667, 0.1667, 0.1684], ["Si", 0.8333, 0.5, 0.1684], ["Si", 0.0, 0.8333, 0.1684], ["Si", 0.0, 0.3333, 0.1684], ["C", 1.0, 0.5, 0.1823], ["C", 0.1667, 0.8333, 0.1823], ["C", 0.0, 0.0, 0.1823], ["C", 0.1667, 0.3333, 0.1823], ["C", 0.3333, 0.6667, 0.1823], ["C", 0.3333, 0.1667, 0.1823], ["C", 0.5, 0.5, 0.1823], ["C", 0.6667, 0.8333, 0.1823], ["C", 0.5, 1.0, 0.1823], ["C", 0.6667, 0.3333, 0.1823], ["C", 0.8333, 0.6667, 0.1823], ["C", 0.8333, 0.1667, 0.1823], ["Si", 1.0, 0.5, 0.2245], ["Si", 0.1667, 0.8333, 0.2245], ["Si", 0.0, 0.0, 0.2245], ["Si", 0.1667, 0.3333, 0.2245], ["Si", 0.3333, 0.6667, 0.2245], ["Si", 0.3333, 0.1667, 0.2245], ["Si", 0.5, 0.5, 0.2245], ["Si", 0.6667, 0.8333, 0.2245], ["Si", 0.5, 1.0, 0.2245], ["Si", 0.6667, 0.3333, 0.2245], ["Si", 0.8333, 0.6667, 0.2245], ["Si", 0.8333, 0.1667, 0.2245], ["C", 0.1667, 0.6667, 0.2385], ["C", 0.3333, 0.0, 0.2385], ["C", 0.1667, 0.1667, 0.2385], ["C", 0.3333, 0.5, 0.2385], ["C", 0.5, 0.8333, 0.2385], ["C", 0.5, 0.3333, 0.2385], ["C", 0.6667, 0.6667, 0.2385], ["C", 0.8333, 0.0, 0.2385], ["C", 0.6667, 0.1667, 0.2385], ["C", 0.8333, 0.5, 0.2385], ["C", 0.0, 0.8333, 0.2385], ["C", 0.0, 0.3333, 0.2385], ["H", 0.1667, 0.6667, 0.2624], ["H", 0.3333, 0.0, 0.2624], ["H", 0.1667, 0.1667, 0.2624], ["H", 0.3333, 0.5, 0.2624], ["H", 0.5, 0.8333, 0.2624], ["H", 0.5, 0.3333, 0.2624], ["H", 0.6667, 0.6667, 0.2624], ["H", 0.8333, 0.0, 0.2624], ["H", 0.6667, 0.1667, 0.2624], ["H", 0.8333, 0.5, 0.2624], ["H", 0.0, 0.8333, 0.2624], ["H", 0.0, 0.3333, 0.2624], ["O", 0.7057, 0.1647, 0.8054], ["O", 0.6022, 0.1203, 0.895], ["O", 0.8024, 0.1385, 0.6485], ["La", 0.0065, 0.1588, 0.9287], ["O", 0.0817, 0.8173, 0.7743], ["O", 0.6674, 0.8894, 0.7432], ["O", 0.6414, 0.3314, 0.9644], ["B", 0.5966, 0.6731, 0.6617], ["O", 0.3244, 0.9068, 0.7575], ["O", 0.8331, 0.6804, 0.8812], ["O", 0.3455, 0.7981, 0.9051], ["O", 0.3984, 0.1035, 0.7028], ["La", 0.7759, 0.8395, 0.8522], ["O", 0.3947, 0.2196, 0.8702], ["O", 0.1517, 0.8197, 0.9635], ["O", 0.0671, 0.1092, 0.7833], ["O", 0.8607, 0.6704, 0.6466], ["O", 0.9849, 0.5324, 0.6489], ["O", 0.523, 0.5384, 0.6465], ["La", 0.5508, 0.4523, 0.7833], ["O", 0.0173, 0.0076, 0.9621], ["La", 0.5706, 0.4692, 0.8615], ["B", 0.9807, 0.7741, 0.8763], ["O", 0.6502, 0.8027, 0.6451], ["O", 0.8423, 0.9729, 0.807], ["La", 0.1471, 0.9823, 0.6831], ["B", 0.2285, 0.8864, 0.7785], ["O", 0.2087, 0.6264, 0.8667], ["O", 0.9227, 0.4703, 0.7289], ["B", 0.3268, 0.8688, 0.8283], ["B", 0.3238, 0.5462, 0.7462], ["O", 0.707, 0.3764, 0.8925], ["La", 0.2237, 0.1169, 0.8334], ["O", 0.3709, 0.1904, 0.9651], ["B", 0.1502, 0.2945, 0.6756], ["O", 0.823, 0.6604, 0.9636], ["La", 0.7711, 0.9621, 0.6894], ["O", 0.9694, 0.9833, 0.7194], ["B", 0.5842, 0.6695, 0.9494], ["O", 0.6214, 0.6834, 0.6905], ["O", 0.8293, 0.1705, 0.7297], ["La", 0.785, 0.1884, 0.8568], ["B", 0.308, 0.2453, 0.8902], ["O", 0.4873, 0.002, 0.9617], ["La", 0.9327, 0.5886, 0.8107], ["O", 0.3909, 0.7931, 0.8183], ["La", 0.1517, 0.6782, 0.7305], ["O", 0.0286, 0.1939, 0.8297], ["O", 0.3323, 0.1666, 0.6473], ["La", 0.8178, 0.3072, 0.6863], ["O", 0.1845, 0.124, 0.8996], ["O", 0.8156, 0.1359, 0.961], ["O", 0.2162, 0.5004, 0.7258], ["B", 0.799, 0.4645, 0.7391], ["O", 0.3319, 0.8626, 0.6887], ["O", 0.4911, 0.6613, 0.8405], ["O", 0.0056, 0.4958, 0.9624], ["La", 0.0674, 0.245, 0.7374], ["B", 0.638, 0.2457, 0.8062], ["B", 0.6067, 0.2447, 0.9027], ["O", 0.0068, 0.6973, 0.6888], ["O", 0.3248, 0.4553, 0.7674], ["B", 0.507, 0.2546, 0.952], ["O", 0.424, 0.6947, 0.7451], ["O", 0.0256, 0.2799, 0.6864], ["O", 0.5601, 0.6808, 0.92], ["O", 0.584, 0.0431, 0.6999], ["B", 0.0709, 0.4984, 0.8724], ["O", 0.1765, 0.3432, 0.9621], ["La", 0.2347, 0.4888, 0.8168], ["O", 0.4638, 0.9673, 0.6451], ["B", 0.4438, 0.0079, 0.6957], ["O", 0.3272, 0.7048, 0.6471], ["O", 0.5331, 0.2191, 0.7853], ["O", 0.1994, 0.3467, 0.6475], ["La", 0.8952, 0.5657, 0.9281], ["B", 0.9557, 0.6389, 0.662], ["La", 0.6063, 0.0767, 0.7538], ["O", 0.0202, 0.8643, 0.8516], ["O", 0.8245, 0.0374, 0.8913], ["B", 0.2817, 0.7691, 0.8784], ["O", 0.6702, 0.3784, 0.7239], ["B", 0.3339, 0.8392, 0.6561], ["O", 0.3385, 0.3844, 0.8939], ["La", 0.2819, 0.5381, 0.9262], ["O", 0.9909, 0.9986, 0.6486], ["O", 0.308, 0.8803, 0.858], ["La", 0.2645, 0.9681, 0.927], ["La", 0.8725, 0.8488, 0.7628], ["O", 0.6822, 0.3578, 0.8265], ["O", 0.9914, 0.4436, 0.8471], ["O", 0.5955, 0.914, 0.8511], ["La", 0.6081, 0.9389, 0.9256], ["O", 0.6592, 0.3375, 0.649], ["O", 0.6256, 0.66, 0.7551], ["La", 0.4874, 0.3456, 0.6842], ["O", 0.3744, 0.3617, 0.8225], ["O", 0.7305, 0.6354, 0.8188], ["B", 0.4971, 0.7909, 0.8379], ["O", 0.351, 0.6849, 0.9643], ["O", 0.2304, 0.2577, 0.6946], ["B", 0.9749, 0.0973, 0.8063], ["O", 0.0759, 0.7699, 0.8963], ["O", 0.8045, 0.5392, 0.7649], ["O", 0.038, 0.4355, 0.8993], ["O", 0.496, 0.2313, 0.9221], ["O", 0.1981, 0.8419, 0.6446], ["O", 0.1145, 0.5646, 0.787], ["B", 0.5715, 0.7461, 0.7474], ["O", 0.515, 0.5355, 0.9637], ["O", 0.2745, 0.932, 0.809], ["O", 0.6592, 0.8028, 0.9647]]}, "structure_after_r2scan": {"lattice_angstrom": [[9.228, 5.328, 0.0], [-9.228, 5.328, 0.0], [0.0, 0.0, 44.868]], "sites_fractional": [["Si", 0.997, 0.5046, 0.6117], ["Si", 0.1728, 0.8374, 0.6083], ["Si", 0.9975, 0.0003, 0.6121], ["Si", 0.1681, 0.3343, 0.6123], ["Si", 0.3319, 0.6727, 0.6112], ["Si", 0.3323, 0.1672, 0.6111], ["Si", 0.5025, 0.506, 0.6094], ["Si", 0.6638, 0.83, 0.6082], ["Si", 0.4969, 0.9986, 0.6095], ["Si", 0.6638, 0.3334, 0.6125], ["Si", 0.839, 0.6673, 0.6099], ["Si", 0.8251, 0.1598, 0.6125], ["C", 0.1641, 0.6655, 0.5961], ["C", 0.3349, 0.0042, 0.5951], ["C", 0.1646, 0.1674, 0.5975], ["C", 0.3328, 0.5038, 0.5981], ["C", 0.4995, 0.8332, 0.5956], ["C", 0.4993, 0.3363, 0.5977], ["C", 0.6712, 0.6673, 0.5958], ["C", 0.8314, 0.9986, 0.597], ["C", 0.6641, 0.1675, 0.5976], ["C", 0.8307, 0.4979, 0.5967], ["C", 0.0029, 0.8364, 0.597], ["C", 0.9976, 0.3337, 0.6002], ["Si", 0.1659, 0.6658, 0.5544], ["Si", 0.3337, 0.0012, 0.554], ["Si", 0.166, 0.1664, 0.5552], ["Si", 0.3329, 0.5007, 0.5551], ["Si", 0.4997, 0.8332, 0.5541], ["Si", 0.5, 0.3336, 0.5551], ["Si", 0.668, 0.6665, 0.5541], ["Si", 0.8332, 1.0, 0.5548], ["Si", 0.666, 0.1669, 0.5552], ["Si", 0.8326, 0.4991, 0.5547], ["Si", 0.0007, 0.8343, 0.5547], ["Si", 0.9993, 0.3334, 0.5559], ["C", 0.1667, 0.5, 0.5407], ["C", 0.3333, 0.8333, 0.5407], ["C", 0.1667, 1.0, 0.5407], ["C", 0.3333, 0.3333, 0.5407], ["C", 0.5, 0.6667, 0.5407], ["C", 0.5, 0.1667, 0.5407], ["C", 0.6667, 0.5, 0.5407], ["C", 0.8333, 0.8333, 0.5407], ["C", 0.6667, 1.0, 0.5407], ["C", 0.8333, 0.3333, 0.5407], ["C", 0.0, 0.6667, 0.5407], ["C", 0.0, 0.1667, 0.5407], ["Si", 0.1667, 0.5, 0.4985], ["Si", 0.3333, 0.8333, 0.4985], ["Si", 0.1667, 1.0, 0.4985], ["Si", 0.3333, 0.3333, 0.4985], ["Si", 0.5, 0.6667, 0.4985], ["Si", 0.5, 0.1667, 0.4985], ["Si", 0.6667, 0.5, 0.4985], ["Si", 0.8333, 0.8333, 0.4985], ["Si", 0.6667, 1.0, 0.4985], ["Si", 0.8333, 0.3333, 0.4985], ["Si", 0.0, 0.6667, 0.4985], ["Si", 0.0, 0.1667, 0.4985], ["C", 0.1667, 0.6667, 0.4845], ["C", 0.3333, 0.0, 0.4845], ["C", 0.1667, 0.1667, 0.4845], ["C", 0.3333, 0.5, 0.4845], ["C", 0.5, 0.8333, 0.4845], ["C", 0.5, 0.3333, 0.4845], ["C", 0.6667, 0.6667, 0.4845], ["C", 0.8333, 0.0, 0.4845], ["C", 0.6667, 0.1667, 0.4845], ["C", 0.8333, 0.5, 0.4845], ["C", 0.0, 0.8333, 0.4845], ["C", 0.0, 0.3333, 0.4845], ["Si", 0.1667, 0.6667, 0.4424], ["Si", 0.3333, 0.0, 0.4424], ["Si", 0.1667, 0.1667, 0.4424], ["Si", 0.3333, 0.5, 0.4424], ["Si", 0.5, 0.8333, 0.4424], ["Si", 0.5, 0.3333, 0.4424], ["Si", 0.6667, 0.6667, 0.4424], ["Si", 0.8333, 0.0, 0.4424], ["Si", 0.6667, 0.1667, 0.4424], ["Si", 0.8333, 0.5, 0.4424], ["Si", 0.0, 0.8333, 0.4424], ["Si", 0.0, 0.3333, 0.4424], ["C", 1.0, 0.5, 0.4285], ["C", 0.1667, 0.8333, 0.4285], ["C", 0.0, 0.0, 0.4285], ["C", 0.1667, 0.3333, 0.4285], ["C", 0.3333, 0.6667, 0.4285], ["C", 0.3333, 0.1667, 0.4285], ["C", 0.5, 0.5, 0.4285], ["C", 0.6667, 0.8333, 0.4285], ["C", 0.5, 1.0, 0.4285], ["C", 0.6667, 0.3333, 0.4285], ["C", 0.8333, 0.6667, 0.4285], ["C", 0.8333, 0.1667, 0.4285], ["Si", 1.0, 0.5, 0.3863], ["Si", 0.1667, 0.8333, 0.3863], ["Si", 0.0, 0.0, 0.3863], ["Si", 0.1667, 0.3333, 0.3863], ["Si", 0.3333, 0.6667, 0.3863], ["Si", 0.3333, 0.1667, 0.3863], ["Si", 0.5, 0.5, 0.3863], ["Si", 0.6667, 0.8333, 0.3863], ["Si", 0.5, 1.0, 0.3863], ["Si", 0.6667, 0.3333, 0.3863], ["Si", 0.8333, 0.6667, 0.3863], ["Si", 0.8333, 0.1667, 0.3863], ["C", 0.1667, 0.6667, 0.3722], ["C", 0.3333, 0.0, 0.3722], ["C", 0.1667, 0.1667, 0.3722], ["C", 0.3333, 0.5, 0.3722], ["C", 0.5, 0.8333, 0.3722], ["C", 0.5, 0.3333, 0.3722], ["C", 0.6667, 0.6667, 0.3722], ["C", 0.8333, 0.0, 0.3722], ["C", 0.6667, 0.1667, 0.3722], ["C", 0.8333, 0.5, 0.3722], ["C", 0.0, 0.8333, 0.3722], ["C", 0.0, 0.3333, 0.3722], ["H", 0.1667, 0.6667, 0.3484], ["H", 0.3333, 0.0, 0.3484], ["H", 0.1667, 0.1667, 0.3484], ["H", 0.3333, 0.5, 0.3484], ["H", 0.5, 0.8333, 0.3484], ["H", 0.5, 0.3333, 0.3484], ["H", 0.6667, 0.6667, 0.3484], ["H", 0.8333, 0.0, 0.3484], ["H", 0.6667, 0.1667, 0.3484], ["H", 0.8333, 0.5, 0.3484], ["H", 0.0, 0.8333, 0.3484], ["H", 0.0, 0.3333, 0.3484], ["Si", 0.001, 0.4959, 0.9988], ["Si", 0.1607, 0.8265, 0.9998], ["Si", 0.0018, 0.9967, 0.9989], ["Si", 0.1677, 0.3331, 0.9992], ["Si", 0.3346, 0.6689, 0.0004], ["Si", 0.3365, 0.1677, 0.002], ["Si", 0.5012, 0.5041, 0.0017], ["Si", 0.6669, 0.8275, 0.0022], ["Si", 0.497, 0.9972, 0.9985], ["Si", 0.6654, 0.3331, 0.0016], ["Si", 0.8317, 0.6645, 0.9999], ["Si", 0.8295, 0.1589, 0.9973], ["C", 0.1657, 0.6636, 0.014], ["C", 0.3309, 0.9967, 0.0134], ["C", 0.1682, 0.1662, 0.0133], ["C", 0.3326, 0.4998, 0.014], ["C", 0.5022, 0.8347, 0.014], ["C", 0.5006, 0.3361, 0.0149], ["C", 0.6675, 0.6643, 0.0157], ["C", 0.8339, 0.9969, 0.0132], ["C", 0.6655, 0.1646, 0.0127], ["C", 0.8341, 0.498, 0.0135], ["C", 0.998, 0.8306, 0.014], ["C", 0.9975, 0.3275, 0.0126], ["Si", 0.1662, 0.6658, 0.0558], ["Si", 0.3326, 0.9988, 0.0558], ["Si", 0.1667, 0.1664, 0.0558], ["Si", 0.3327, 0.4998, 0.0561], ["Si", 0.5003, 0.8341, 0.0561], ["Si", 0.5, 0.3343, 0.0567], ["Si", 0.6671, 0.6662, 0.0569], ["Si", 0.8337, 0.9997, 0.0556], ["Si", 0.6668, 0.1659, 0.0555], ["Si", 0.8338, 0.4997, 0.0558], ["Si", 0.9993, 0.8328, 0.0559], ["Si", 0.9991, 0.3319, 0.0552], ["C", 0.1667, 0.5, 0.07], ["C", 0.3333, 0.8333, 0.07], ["C", 0.1667, 1.0, 0.07], ["C", 0.3333, 0.3333, 0.07], ["C", 0.5, 0.6667, 0.07], ["C", 0.5, 0.1667, 0.07], ["C", 0.6667, 0.5, 0.07], ["C", 0.8333, 0.8333, 0.07], ["C", 0.6667, 1.0, 0.07], ["C", 0.8333, 0.3333, 0.07], ["C", 0.0, 0.6667, 0.07], ["C", 0.0, 0.1667, 0.07], ["Si", 0.1667, 0.5, 0.1122], ["Si", 0.3333, 0.8333, 0.1122], ["Si", 0.1667, 1.0, 0.1122], ["Si", 0.3333, 0.3333, 0.1122], ["Si", 0.5, 0.6667, 0.1122], ["Si", 0.5, 0.1667, 0.1122], ["Si", 0.6667, 0.5, 0.1122], ["Si", 0.8333, 0.8333, 0.1122], ["Si", 0.6667, 1.0, 0.1122], ["Si", 0.8333, 0.3333, 0.1122], ["Si", 0.0, 0.6667, 0.1122], ["Si", 0.0, 0.1667, 0.1122], ["C", 0.1667, 0.6667, 0.1263], ["C", 0.3333, 0.0, 0.1263], ["C", 0.1667, 0.1667, 0.1263], ["C", 0.3333, 0.5, 0.1263], ["C", 0.5, 0.8333, 0.1263], ["C", 0.5, 0.3333, 0.1263], ["C", 0.6667, 0.6667, 0.1263], ["C", 0.8333, 0.0, 0.1263], ["C", 0.6667, 0.1667, 0.1263], ["C", 0.8333, 0.5, 0.1263], ["C", 0.0, 0.8333, 0.1263], ["C", 0.0, 0.3333, 0.1263], ["Si", 0.1667, 0.6667, 0.1684], ["Si", 0.3333, 0.0, 0.1684], ["Si", 0.1667, 0.1667, 0.1684], ["Si", 0.3333, 0.5, 0.1684], ["Si", 0.5, 0.8333, 0.1684], ["Si", 0.5, 0.3333, 0.1684], ["Si", 0.6667, 0.6667, 0.1684], ["Si", 0.8333, 0.0, 0.1684], ["Si", 0.6667, 0.1667, 0.1684], ["Si", 0.8333, 0.5, 0.1684], ["Si", 0.0, 0.8333, 0.1684], ["Si", 0.0, 0.3333, 0.1684], ["C", 1.0, 0.5, 0.1823], ["C", 0.1667, 0.8333, 0.1823], ["C", 0.0, 0.0, 0.1823], ["C", 0.1667, 0.3333, 0.1823], ["C", 0.3333, 0.6667, 0.1823], ["C", 0.3333, 0.1667, 0.1823], ["C", 0.5, 0.5, 0.1823], ["C", 0.6667, 0.8333, 0.1823], ["C", 0.5, 1.0, 0.1823], ["C", 0.6667, 0.3333, 0.1823], ["C", 0.8333, 0.6667, 0.1823], ["C", 0.8333, 0.1667, 0.1823], ["Si", 1.0, 0.5, 0.2245], ["Si", 0.1667, 0.8333, 0.2245], ["Si", 0.0, 0.0, 0.2245], ["Si", 0.1667, 0.3333, 0.2245], ["Si", 0.3333, 0.6667, 0.2245], ["Si", 0.3333, 0.1667, 0.2245], ["Si", 0.5, 0.5, 0.2245], ["Si", 0.6667, 0.8333, 0.2245], ["Si", 0.5, 1.0, 0.2245], ["Si", 0.6667, 0.3333, 0.2245], ["Si", 0.8333, 0.6667, 0.2245], ["Si", 0.8333, 0.1667, 0.2245], ["C", 0.1667, 0.6667, 0.2385], ["C", 0.3333, 0.0, 0.2385], ["C", 0.1667, 0.1667, 0.2385], ["C", 0.3333, 0.5, 0.2385], ["C", 0.5, 0.8333, 0.2385], ["C", 0.5, 0.3333, 0.2385], ["C", 0.6667, 0.6667, 0.2385], ["C", 0.8333, 0.0, 0.2385], ["C", 0.6667, 0.1667, 0.2385], ["C", 0.8333, 0.5, 0.2385], ["C", 0.0, 0.8333, 0.2385], ["C", 0.0, 0.3333, 0.2385], ["H", 0.1667, 0.6667, 0.2624], ["H", 0.3333, 0.0, 0.2624], ["H", 0.1667, 0.1667, 0.2624], ["H", 0.3333, 0.5, 0.2624], ["H", 0.5, 0.8333, 0.2624], ["H", 0.5, 0.3333, 0.2624], ["H", 0.6667, 0.6667, 0.2624], ["H", 0.8333, 0.0, 0.2624], ["H", 0.6667, 0.1667, 0.2624], ["H", 0.8333, 0.5, 0.2624], ["H", 0.0, 0.8333, 0.2624], ["H", 0.0, 0.3333, 0.2624], ["O", 0.7323, 0.2022, 0.8057], ["O", 0.6165, 0.1215, 0.8936], ["O", 0.7993, 0.1342, 0.6481], ["La", 0.012, 0.1528, 0.9287], ["O", 0.0958, 0.7963, 0.7677], ["O", 0.6693, 0.8647, 0.7405], ["O", 0.6403, 0.3283, 0.9643], ["B", 0.5988, 0.6704, 0.6611], ["O", 0.3451, 0.8849, 0.7562], ["O", 0.8442, 0.68, 0.8753], ["O", 0.363, 0.7942, 0.905], ["O", 0.3993, 0.1016, 0.7033], ["La", 0.8201, 0.8576, 0.8443], ["O", 0.3921, 0.206, 0.8705], ["O", 0.147, 0.8144, 0.9637], ["O", 0.1289, 0.1537, 0.7888], ["O", 0.8633, 0.6691, 0.6466], ["O", 0.9859, 0.529, 0.6493], ["O", 0.5222, 0.5353, 0.6466], ["La", 0.5656, 0.4571, 0.7855], ["O", 0.0126, 0.0023, 0.9628], ["La", 0.5664, 0.4702, 0.8676], ["B", 0.9956, 0.767, 0.8735], ["O", 0.6501, 0.8005, 0.645], ["O", 0.8758, 0.9837, 0.7923], ["La", 0.1533, 0.981, 0.682], ["B", 0.2384, 0.8528, 0.7754], ["O", 0.2311, 0.5964, 0.8719], ["O", 0.928, 0.4711, 0.7256], ["B", 0.3278, 0.8207, 0.826], ["B", 0.3237, 0.5241, 0.7448], ["O", 0.7058, 0.3774, 0.8952], ["La", 0.2753, 0.1131, 0.8266], ["O", 0.3707, 0.1839, 0.9649], ["B", 0.1437, 0.2809, 0.6761], ["O", 0.8175, 0.6556, 0.9638], ["La", 0.7793, 0.9579, 0.6884], ["O", 0.9755, 0.9739, 0.7183], ["B", 0.5898, 0.6632, 0.95], ["O", 0.6286, 0.6808, 0.6897], ["O", 0.8315, 0.1626, 0.7333], ["La", 0.8053, 0.1837, 0.8578], ["B", 0.3044, 0.2263, 0.8908], ["O", 0.4895, 0.9968, 0.9618], ["La", 0.9464, 0.5817, 0.8098], ["O", 0.4017, 0.7518, 0.8172], ["La", 0.1663, 0.6672, 0.7254], ["O", 0.0022, 0.1377, 0.8336], ["O", 0.3341, 0.1663, 0.6472], ["La", 0.8123, 0.2941, 0.6866], ["O", 0.1888, 0.1085, 0.903], ["O", 0.8171, 0.1325, 0.9609], ["O", 0.2066, 0.472, 0.7267], ["B", 0.8016, 0.4523, 0.7375], ["O", 0.3381, 0.8631, 0.6888], ["O", 0.5456, 0.6729, 0.8432], ["O", 0.0005, 0.4927, 0.9625], ["La", 0.0657, 0.2197, 0.7389], ["B", 0.6417, 0.257, 0.81], ["B", 0.6113, 0.2388, 0.9031], ["O", 0.0129, 0.6996, 0.6884], ["O", 0.3346, 0.4445, 0.7672], ["B", 0.5065, 0.2454, 0.9521], ["O", 0.4254, 0.6696, 0.7397], ["O", 0.0133, 0.2494, 0.6874], ["O", 0.5685, 0.6706, 0.9203], ["O", 0.5868, 0.0409, 0.7033], ["B", 0.0851, 0.4752, 0.8734], ["O", 0.1748, 0.3385, 0.9625], ["La", 0.234, 0.4657, 0.8156], ["O", 0.4687, 0.9691, 0.6453], ["B", 0.4479, 0.0071, 0.698], ["O", 0.3312, 0.7051, 0.6473], ["O", 0.5085, 0.1963, 0.7955], ["O", 0.1907, 0.3436, 0.6485], ["La", 0.8964, 0.5657, 0.9292], ["B", 0.9582, 0.6374, 0.6619], ["La", 0.626, 0.0544, 0.7588], ["O", 0.0507, 0.8599, 0.8493], ["O", 0.8244, 0.0281, 0.8918], ["B", 0.2993, 0.7463, 0.8786], ["O", 0.6726, 0.3697, 0.7224], ["B", 0.3399, 0.8411, 0.6559], ["O", 0.3378, 0.3671, 0.8958], ["La", 0.2915, 0.5298, 0.9276], ["O", 0.9905, 0.9955, 0.6486], ["O", 0.3142, 0.8398, 0.8556], ["La", 0.269, 0.954, 0.9271], ["La", 0.8692, 0.8062, 0.7582], ["O", 0.6869, 0.3815, 0.827], ["O", 0.013, 0.4399, 0.8469], ["O", 0.6281, 0.926, 0.8392], ["La", 0.6196, 0.9379, 0.9266], ["O", 0.6616, 0.3361, 0.6493], ["O", 0.6227, 0.6287, 0.7485], ["La", 0.4899, 0.3428, 0.6839], ["O", 0.3923, 0.3708, 0.8251], ["O", 0.7829, 0.6813, 0.8068], ["B", 0.53, 0.7861, 0.8347], ["O", 0.3477, 0.6804, 0.9645], ["O", 0.2315, 0.2516, 0.6944], ["B", 0.9998, 0.0948, 0.8044], ["O", 0.0786, 0.7547, 0.8955], ["O", 0.8046, 0.5132, 0.7648], ["O", 0.0382, 0.3962, 0.8984], ["O", 0.4965, 0.2128, 0.9224], ["O", 0.2023, 0.8413, 0.6445], ["O", 0.1217, 0.5485, 0.7874], ["B", 0.5726, 0.7198, 0.7417], ["O", 0.5122, 0.53, 0.9643], ["O", 0.2664, 0.8747, 0.807], ["O", 0.6587, 0.7973, 0.9651]]}, "definitions": "The barrier for holes is the channel's valence edge less the insulator's, and that for electrons is the insulator's conduction edge less the channel's. By our own rule, the glass's valence edge passes over one filled level for every 20 anions, which in oxides usually puts it 0.2 to 0.7 eV under the highest, and with nitrogen can put it further. Its conduction edge passes over up to as many empty levels that are spread over fewer than ten atoms.", "run_times": ["r²SCAN and HSE06 on the channel's crystal (8 atoms): 8 s on 16 vCPUs (Intel Xeon).", "melt, quench and vibrations of the glass with PET-MAD, 6 runs (105 atoms): 2,543 to 3,599 s each on 4 vCPUs (AMD EPYC).", "r²SCAN relaxation of the glass in the DFT code, 6 runs (105 atoms): 509 to 1,582 s each on 16 vCPUs (AMD EPYC, Intel Xeon).", "levels of the glass in the DFT code, once with HSE06 and twice with dielectric-dependent PBE0, 6 runs (105 atoms): 310 to 677 s each on 16 vCPUs (AMD EPYC, Intel Xeon).", "melt and quench of the insulator on the channel with PET-MAD, 10 runs (280 atoms): 1,068 to 3,169 s each on 16 vCPUs (AMD EPYC, Intel Xeon).", "r²SCAN relaxation of the stack in the DFT code, 10 runs (376 atoms): 265 to 676 s each on 16 vCPUs (Intel Xeon)."]}